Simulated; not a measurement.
{"property": "capture of carriers at a defect's level", "host": "β-Ga₂O₃", "formula": "Ga2O3", "space_group": "C2/m", "defect": "Ge on a site of Ga next to N on a site of O", "symbol": "Ge_Ga–N_O", "level": "(+1/0)", "lies_on": "site 1 of Ga's 2 kinds (4 O at a mean 1.84 Å in the crystal) and site 3 of O's 3 kinds (3 Ga at a mean 1.87 Å in the crystal)", "method": "Every value is calculated by DFT, and not measured, in our plane-wave PAW DFT code. Each is under its method's name: the screened hybrid HSE06; DD-r²SCAN, which is r²SCAN with a share of 1/ε∞ = 0.265 of unscreened exact exchange; the middle-range hybrid HISS; or plain r²SCAN, whose gap is too narrow. The cell has 170 sites, on r²SCAN's lattice, with one mean-value k-point and smooth cutoffs centred on 510 eV (HSE06 and HISS) and 540 eV (DD-r²SCAN and r²SCAN). Each charge's start came from a search of many sites, shapes and spins in r²SCAN and HSE06, on an earlier build. HSE06 relaxed those starts. To find two states that a downhill path joins, one charge's structure is then given the other charge and relaxed. Each method relaxed both states at those spins, and followed each along the line through the minima, with closed shells kept unpolarised. Lower electronic states were searched for at both minima's structures, and not at the other points. The points take a looser SCF tolerance than the default, which moved a test's energy by under 0.2 meV. Where the carrier leaves its orbital on the defect, the difference of the two curves is extended as a straight line. Levels have Kumagai and Oba's correction (Phys. Rev. B 89, 195205), and count from that method's own band edges. The ions beyond the cell are added, as a second vibration that a point charge displaces, to the relaxation energies, Huang–Rhys factors, light, barriers and cross-sections. Cross-sections follow Alkauskas, Yan and Van de Walle (Phys. Rev. B 90, 075202), on each method's anharmonic curves. All take HSE06's electron–phonon coupling with the bands within 26 meV of the edge, uncorrected for the cell's charge, and a point charge's Sommerfeld factor at HSE06's harmonic mean mass. That analysis is by our own code. There is no spin–orbit coupling, dispersion term, vibrational entropy or narrowing of the gap by vibrations.", "lab_check": {"result": "This kind missed most of the marks that were set before it was compared with measurements. Only its levels passed. The figures are HSE06's, mostly for Si, Ge and GaN, and no gate oxide or silicon nitride was checked.", "levels": "Passed in HSE06 and DD-r²SCAN, and missed in the other two. 55 of 57 were found, and missed by 0.13 eV on average (10% of the gap), and by up to 0.67. DD-r²SCAN's missed by 0.13, HISS's by 0.18 and r²SCAN's by 0.28. Differences within a host missed by 0.14 eV, which is 90% of their mean size, though those over 0.2 eV had the right sign in 93% of pairs. The only three in oxides (Ga₂O₃ and ZnO) were all about 0.4 eV too shallow (34 to 71% of their depth). HSE06's gaps of GaN and AlN are 8% too narrow, and the other hybrids' 5 to 16% too wide. Oxides' gaps may be further off.", "relaxation_energies": "Missed. 20 were too large by 0.17 eV on average (53% of the measured mean), as an offset and not a factor, and the other hybrids' were larger still. In GaN about 0.07 eV of that comes from how the measured ones are defined. Changes within a host were good to 28%, and those over 0.1 eV had the right sign in 96% of pairs. Ten phonon energies were 37% too low, largely as they leave out the ions beyond the cell.", "light": "Missed. All 16 energies were too low, by 0.45 eV on average (17%; DD-r²SCAN's missed by 12% and HISS's by 11%) and by up to 1.3 in ZnO, though changes over 0.2 eV within a host all had the right sign. Ten widths in GaN were within 11% on average, but their order was unreliable.", "cross_sections": "Missed badly. 30 of 44 got a value. The 16 that release under three times their relaxation energy were off by a median factor of 10, and by up to 10⁵. The other 14 were off by a median factor of about 6,000, and by up to 10¹⁰ or more, nearly all too low, as were all 7 at attractive centres.", "barriers": "Missed. The cross-sections' own had a value for only 11, which missed by 0.02 eV on average, or as much as their size. Of the 16 classical barriers on the curves, 8 were under 0.1 eV, and the rest were 0.12 to 2.3 eV. So a high barrier or a small cross-section here doesn't show that the real capture is slow."}, "known_error": "A random sample, of 69 levels of 25 defects, was repeated in HSE06 in a cell about twice as large, at one k-point. In gaps over 2 eV the levels moved by 0.3% of the gap on average, the relaxation energies by 1.5% of their mean and the barriers by 5% of theirs. In narrower gaps those were 1.3%, 7% and 27%, the last mostly in a few cases. Cross-sections typically moved under twofold, but at worst by over 10⁵ (in Ge). By the later, fuller set of those repeats, about one in nine distances between the minima, and one in seven Huang–Rhys factors, moved by 10% or more. Searching 26 crossings in all coordinates changed their barriers by about 20% of their mean, and lowered 5 by over 0.1 eV. In a small cell, VASP's HSE06 repeated 172 sums of the two relaxation energies to 0.3% of their mean in the wider gaps, and to 0.5% in the narrower. In one more it ended in another electronic state, and was 55% higher. A barrier that rests on an extended curve is rough. Searching 61 defects again, with three times the random moves, found a lower state at 7 of their 183 stable charges (4%).", "definitions": "Q is the mass-weighted distance along the straight line from the higher charge's minimum (x = 0) to the lower's (x = 1). A charge's relaxation energy is its energy at the other's structure above its own minimum. Its phonon energy is from the cell's curvature along Q about that minimum, and its Huang–Rhys factor counts the phonons in its relaxation. A barrier on the curves is the least classical energy at which the two states meet, with the carrier at its band's edge. Tunnelling or a crossing off the line can make a real activation energy far lower, and a repulsive centre's field adds to it. Marcus's is (released − λ)²/4λ, for the mean relaxation energy λ, where the two are within twofold. A capture is inverted if it releases more than the final charge's relaxation energy. Light's energies are vertical ones, between the level and that band's edge. They're given where they lie in the gap and both charges keep the carrier on the defect, and don't show that it glows. A width is at half height, for a Gaussian. It takes one vibration along the line for all those in the cell, and so is narrower than they would give wherever soft and stiff ones both take part. A cross-section is for direct capture by many phonons alone, into one final structure, and is the coefficient over √(3kT/m), with the density-of-states mass. It leaves out capture through excited or hydrogen-like states, other vibrations, Auger capture and light, so a real one can be far larger. The carrier is taken to be in its band, though many oxides trap holes by themselves. A host's atom between the sites, with an empty site beside it, has sometimes just swung aside by about 1 Å, with its bonds whole. A small v is a vacancy.", "notes_with_values_in_HSE06_unless_they_name_another_method": ["In this host HSE06 traps a hole with no defect, about 0.24 eV from its band's edge. So a defect binds one only by as much as its level is deeper than that.", "Some of these results are doubtful; see the notes after them."], "band_gap_eV": {"HSE06": 4.21, "DD-r²SCAN": 5.54, "HISS": 5.39, "r²SCAN": 3.02}, "level_above_valence_band_eV": {"HSE06": 2.03, "DD-r²SCAN": 2.88, "HISS": 2.73, "r²SCAN": 1.26}, "distance_between_the_minima_u½Å": {"HSE06": 2.03, "DD-r²SCAN": 2.05, "HISS": 2.07, "r²SCAN": 1.96}, "longest_move_of_an_atom_Å": {"HSE06": 0.19, "DD-r²SCAN": 0.18, "HISS": 0.17, "r²SCAN": 0.2}, "part_of_each_relaxation_energy_from_ions_beyond_the_cell_eV": 0.3, "states": [{"charge": 1, "net_spin_μB": 1, "structure_in_HSE06": "One Ge lies on a 4-fold site of Ga, with 3 O at 1.76 to 1.77 Å and 1 N at 1.83 Å. One N lies on a 3-fold site of O, with 1 Ge at 1.83 Å and 2 Ga at 1.91 to 2.01 Å. Those two atoms are 1.83 Å apart.", "relaxation_energy_eV": {"HSE06": 1.11, "DD-r²SCAN": 1.18, "HISS": 1.21, "r²SCAN": 1.0}, "phonon_energy_meV": {"HSE06": 40, "DD-r²SCAN": 41, "HISS": 41, "r²SCAN": 40}, "Huang_Rhys_factor": {"HSE06": 24.0, "DD-r²SCAN": 25.0, "HISS": 26.0, "r²SCAN": 21.0}}, {"charge": 0, "net_spin_μB": 0, "structure_in_HSE06": "One Ge lies on a 4-fold site of Ga, with 1 N at 1.74 Å and 3 O at 1.78 to 1.82 Å. One N lies on a 3-fold site of O, with 1 Ge at 1.74 Å and 2 Ga at 1.83 to 1.89 Å. Those two atoms are 1.74 Å apart.", "relaxation_energy_eV": {"HSE06": 1.17, "DD-r²SCAN": 1.23, "HISS": 1.26, "r²SCAN": 1.09}, "phonon_energy_meV": {"HSE06": 43, "DD-r²SCAN": 44, "HISS": 44, "r²SCAN": 43}, "Huang_Rhys_factor": {"HSE06": 24.0, "DD-r²SCAN": 25.0, "HISS": 25.0, "r²SCAN": 22.0}}], "electron_capture": {"reaction": "Ge_Ga–N_O(+1) + e⁻ → Ge_Ga–N_O(0)", "centre": "attractive", "energy_released_eV": {"HSE06": 2.18, "DD-r²SCAN": 2.66, "HISS": 2.66, "r²SCAN": 1.76}, "Marcus's_barrier_eV": {"HSE06": 0.24, "DD-r²SCAN": 0.44, "HISS": 0.41, "r²SCAN": 0.12}, "emitted_light_eV": {"HSE06": 1.01, "DD-r²SCAN": 1.43, "HISS": 1.4, "r²SCAN": 0.67}, "its_width_at_0_K_eV": {"HSE06": 0.58, "DD-r²SCAN": 0.59, "HISS": 0.6}, "absorbed_light_that_frees_the_carrier_eV": {"HSE06": 3.29, "DD-r²SCAN": 3.84, "HISS": 3.87, "r²SCAN": 2.76}, "doubts_on_the_cross_section": "An attractive centre often captures much faster through its hydrogen-like states.", "direct_multiphonon_cross_section_at_300_K_cm²": {"HSE06": 2.8e-19, "DD-r²SCAN": 3.5e-21, "HISS": 6.4e-21, "r²SCAN": 3.4e-18}, "its_range_among_the_hybrids_in_decades": 1.9, "in_HSE06": {"coupling_eV_per_u½Å": 0.0011, "coupling_taken_at": "Ge_Ga–N_O(0)", "Sommerfeld_factor_at_300_K": 7.7, "coefficient_at_300_K_cm³_per_s": 6.3e-12, "cross_section_cm²": {"150 K": 2e-19, "450 K": 5.1e-19}, "its_activation_energy_near_300_K_eV": 0.03}}, "hole_capture": {"reaction": "Ge_Ga–N_O(0) + h⁺ → Ge_Ga–N_O(+1)", "centre": "neutral", "energy_released_eV": {"HSE06": 2.03, "DD-r²SCAN": 2.88, "HISS": 2.73, "r²SCAN": 1.26}, "barrier_rests_on_an_extended_curve_in": "r²SCAN", "barrier_on_the_curves_eV": {"r²SCAN": 0.02}, "Marcus's_barrier_eV": {"HSE06": 0.17, "DD-r²SCAN": 0.58, "HISS": 0.45, "r²SCAN": 0.01}, "emitted_light_eV": {"HSE06": 0.92, "DD-r²SCAN": 1.7, "HISS": 1.52, "r²SCAN": 0.26}, "its_width_at_0_K_eV": {"HSE06": 0.55, "DD-r²SCAN": 0.58, "HISS": 0.58}, "absorbed_light_that_frees_the_carrier_eV": {"HSE06": 3.2, "DD-r²SCAN": 4.11, "HISS": 3.99, "r²SCAN": 2.35}, "direct_multiphonon_cross_section_at_300_K_cm²": {"HSE06": 2.2e-17, "DD-r²SCAN": 2.3e-21, "HISS": 4.4e-20, "r²SCAN": 1.8e-15}, "its_range_among_the_hybrids_in_decades": 4.0, "in_HSE06": {"coupling_eV_per_u½Å": 0.012, "coupling_taken_at": "Ge_Ga–N_O(+1)", "Sommerfeld_factor_at_300_K": 1.0, "coefficient_at_300_K_cm³_per_s": 1.3e-10, "cross_section_cm²": {"150 K": 1.4e-17, "450 K": 4.2e-17}, "its_activation_energy_near_300_K_eV": 0.03}}, "agreement_between_methods": {"the_level_lies": {"in the gap's lower half": "HSE06 and r²SCAN", "in the gap's upper half": "DD-r²SCAN and HISS"}, "the_lower_barrier_on_the_curves_is": {"neither, within 0.05 eV or both too high": "HSE06", "the electron's": "DD-r²SCAN and HISS", "the hole's": "r²SCAN"}, "the_electron's_capture_is": {"inverted": "HSE06, DD-r²SCAN, HISS and r²SCAN"}, "the_hole's_capture_is": {"inverted": "HSE06, DD-r²SCAN, HISS and r²SCAN"}, "range_of_λ_among_the_hybrids_as_percent_of_its_mean": 8}, "atoms_in_HSE06": {"orbital_that_takes_the_carrier": "By Löwdin's projections at x = 0.5 and one k-point, which can make like atoms differ, it has 75% on N1 (mostly p) and 5% on O4 (mostly p), and 1% on the half of the atoms that is furthest from the defect.", "bonds_and_near_distances_that_change_most_Å_from_+1_to_0": ["Ga2–N1 2.011 → 1.892", "Ge1–N1 1.830 → 1.744", "Ga1–N1 1.914 → 1.834", "Ga2–O6 2.078 → 2.134", "Ga2–O7 1.970 → 2.022", "Ga2–O5 2.093 → 2.142"], "columns": "atom | place at x = 0, in Å from the defect's middle | move to x = 1, in Å | moments at x = 0 and 1, in μB | Bader charges likewise", "nearest_atoms": ["Ge1 | -0.49 0.76 -0.15 | 0.07 -0.07 0.01 | 0.04 0.00 | 2.43 2.40", "N1 | 0.49 -0.76 0.15 | 0.03 0.01 0.00 | 0.76 0.00 | -1.17 -1.66", "O1 | -0.94 0.74 -1.85 | -0.01 0.02 0.00 | 0.01 0.00 | -1.32 -1.34", "O2 | 0.45 2.22 0.12 | 0.02 -0.01 -0.01 | 0.00 0.00 | -1.33 -1.33", "O3 | -1.78 0.75 1.07 | 0.00 0.01 -0.01 | 0.01 0.00 | -1.33 -1.34", "Ga1 | -0.52 -2.35 -0.16 | 0.07 0.07 0.02 | 0.03 0.00 | 1.93 1.91", "Ga2 | 2.48 -0.79 0.48 | -0.08 0.01 -0.04 | 0.02 0.00 | 2.02 1.99", "O4 | -0.05 -0.79 2.75 | -0.04 -0.01 0.19 | 0.06 0.00 | -1.32 -1.34", "O5 | 2.27 0.75 1.88 | 0.00 0.03 0.02 | 0.00 0.00 | -1.34 -1.35", "O6 | 2.27 -2.31 1.88 | 0.00 -0.03 0.02 | 0.00 0.00 | -1.34 -1.35", "O7 | 4.33 -0.79 1.16 | -0.04 0.00 0.00 | 0.00 0.00 | -1.34 -1.34"]}, "curves_in_HSE06": {"columns": "x | Q in u½Å | the cell's energy in eV above its own minimum, of Ge_Ga–N_O(+1) | of Ge_Ga–N_O(0). Brackets mark a point that the curve leaves out, as one charge's electrons are changing their state there or before it, and a dash one that wasn't obtained.", "points": ["-1.83 | -3.70 | 2.596 | (5.833)", "-1.33 | -2.70 | 1.397 | 4.282", "-0.87 | -1.76 | 0.597 | 2.895", "-0.42 | -0.85 | 0.138 | 1.719", "0.00 | 0.00 | 0.000 | 0.875", "0.25 | 0.51 | 0.050 | 0.499", "0.50 | 1.01 | 0.202 | 0.224", "0.75 | 1.52 | 0.455 | 0.057", "1.00 | 2.03 | 0.812 | 0.000", "1.39 | 2.82 | 1.579 | 0.146", "1.80 | 3.64 | (2.586) | 0.609", "2.20 | 4.45 | (3.486) | 1.411", "2.61 | 5.28 | – | 2.614"]}, "host_crystal": {"primitive_cell_Å": ["0.0000 3.0398 0.0000", "-1.3888 0.0000 5.6410", "6.1283 -1.5199 0.0022"], "supercell_matrix": [[-2, -2, -1], [-4, 1, 0], [1, -1, -2]], "nearest_image_Å": 12.6, "means_over_directions_in_r²SCAN": {"optical_permittivity": 3.78, "static_permittivity": 11.0, "mean_longitudinal_optical_phonon_meV": 80}, "masses_of_one_band_and_valley_in_HSE06": {"electron": {"density_of_states": 0.27, "harmonic_mean": 0.27}, "hole": {"density_of_states": 3.7, "harmonic_mean": 3.6}}}, "notes_on_the_results": {"notes_with_values_in_HSE06_unless_they_name_another_method": ["This Ge_Ga–N_O(0) lies 0.26 eV above the lowest that was found at that charge, which lies on site 1 of Ga's 2 kinds (4 O at a mean 1.84 Å in the crystal) and site 2 of O's 3 kinds (4 Ga at a mean 2.01 Å in the crystal). The level between the two charges' lowest states, which needs a change of site, is at 1.77 eV from the valence band's edge."]}, "run_times": ["HSE06 relaxation and search for lower electronic states in our DFT code, 4 runs (170 atoms): 21 to 43 s each on one H100.", "HSE06 in our DFT code: both charges' relaxations, the points of both curves, and the searches for lower electronic states (170 atoms): 259 s on one H100.", "HSE06 relaxation of the perfect supercell, and band edges in the primitive cell, in our DFT code (170 atoms): 19 s on one H200.", "HSE06 electron–phonon couplings with the band edges in our DFT code (170 atoms): 146 s on one H100.", "DD-r²SCAN in our DFT code: both charges' relaxations, the points of both curves, and the searches for lower electronic states (170 atoms): 240 s on one H100.", "DD-r²SCAN relaxation of the perfect supercell, and band edges in the primitive cell, in our DFT code (170 atoms): 17 s on one H200.", "HISS in our DFT code: both charges' relaxations, the points of both curves, and the searches for lower electronic states (170 atoms): 246 s on one H100.", "HISS relaxation of the perfect supercell, and band edges in the primitive cell, in our DFT code (170 atoms): 51 s on one H200.", "r²SCAN in our DFT code: both charges' relaxations, the points of both curves, and the searches for lower electronic states (170 atoms): 1,435 s on 32 vCPUs (AMD EPYC 9755).", "r²SCAN relaxation of the perfect supercell, and band edges in the primitive cell, in our DFT code (170 atoms): 20 s on 32 vCPUs (AMD EPYC)."]}